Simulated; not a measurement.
{"formula": "IrSn4", "space_group": "P3_121", "property": "dilute substitutional solute", "of": {"solute": "Mn"}, "method": {"name": "r²SCAN supercell, relaxed in a fixed cell and corrected for its strain", "program": "dft", "known_error": "In pure non-magnetic metals, plain r²SCAN missed 22 measured heats of solution by 0.13 eV on average and up to 0.5, 32 changes of volume by 0.6 Å³ and up to 3.8, with transition metals' the worst, and 18 bindings with a vacancy by 0.07 eV and up to 0.2, and all three heats at saturation were 0.3 to 0.7 eV too high; no compound was checked."}, "notes": ["One atom of Mn took the place of one of Sn or Ir in a supercell of 60 atoms that repeats every 11.0 Å, and the atoms were relaxed in the fixed cell. Each of four unlike sites was calculated.", "An element's sites are numbered in the order in which the structure lists them.", "The values leave out spin–orbit coupling.", "The remaining notes are on the crystal's structure and ground state.", "r²SCAN puts grey tin, the reference for Sn, about 0.1 eV per atom too far below white tin, the metal (against the real difference in Mehl et al., arXiv:2010.07168). So a metal's formation energy can be about 0.1 eV too high for each Sn atom, as our fit to measured intermetallics also finds, with a wide scatter. That changes its energy above the hull only where elemental Sn is a competing phase."], "structure": {"cell": {"a": 6.849, "c": 8.617}, "sites": [["Ir", "3a", 0.3117, 0, "1/3"], ["Sn", "3b", 0.0842, 0, "5/6"], ["Sn", "3b", 0.6289, 0, "5/6"], ["Sn", "6c", 0.2341, 0.4952, 0.9344]], "relaxed_in": "r²SCAN", "starting_structure": "a calculated one from the Materials Cloud three-dimensional crystals database, as copied in the data set Massive Atomic Diversity"}, "values": {"replaces": "Sn", "site": ["Sn", "3b", 0.0842, 0, "5/6"], "heat_of_solution_from_its_element_eV": -0.15, "chemical_potential_of_the_replaced_atom_for_that_heat_from_its_element_eV": 0.0, "heat_of_solution_at_saturation_eV": 0.04, "change_of_volume_Å3_per_solute_atom": -5.9, "solute_moment_μB": 4.3}, "ground_state": {"method": "r²SCAN", "program": "dft", "energy_above_hull_meV_per_atom": 13, "magnetic_order": "none"}, "notes_on_the_results": {"notes": ["Its heat of solution on Sn1 is −0.15 eV, counted from antiferromagnetic δ-Mn (space group Im-3m, lower in r²SCAN than its usual form), so dissolving it gives off heat. That is for the growth of the host that favours the solute most, with a chemical potential, counted from the element at 0 K, of 0.00 eV for Sn, in equilibrium with elemental Sn. The heat would be 0.45 eV on Sn3, 0.53 eV on Sn2 and 0.70 eV on Ir, in the growth that favours each. At saturation the heat on Sn1 is 0.04 eV, with chemical potentials, counted from the elements at 0 K, of −0.19 eV for Mn and 0.00 eV for Sn, in equilibrium with elemental Sn, solid IrSn₂ from the Materials Project and solid Mn₃Ir (structure by analogy). That heat depends on how stable solid Mn₃Ir really is, for which only a predicted structure was used. The higher the heat at saturation, the less dissolves.", "With the Mn on Sn1, relaxing moves the nearest atoms: 2 Ir by 0.04 Å outwards; 7 Sn by 0.07 Å inwards on average. The Mn ends 0.14 Å off the site, and as nearest neighbours has 2 Ir at 2.82 Å and 7 Sn at 2.91 to 3.23 Å. By the cell's stress and the host's bulk modulus, each atom of Mn would shrink the crystal by 5.9 Å³, or 25% of a mean atom's volume. The Mn has a moment of 4.27 μB. A real solute's may fluctuate or be screened, which this calculation can't show, and its size and heat depend on it. The cell has a net moment of 4.63 μB, along the solute's.", "On Sn3 the Mn would change the volume by −4.7 Å³, has a moment of 4.30 μB, and has 2 Ir at 2.75 Å and 7 Sn at 2.99 to 3.26 Å. On Sn2 it would change the volume by −5.7 Å³, has a moment of 4.27 μB, and has 2 Ir at 2.77 Å and 5 Sn at 2.93 to 3.09 Å. On Ir it would change the volume by +5.3 Å³, has a moment of 3.30 μB, and has 8 Sn at 2.76 to 2.91 Å.", "No site between the atoms was calculated. Each cell was relaxed again after the Mn had been pushed 0.3 Å off its place, so that no symmetry could hold it. That gained no more than 0.02 eV. A lower form may still have been missed. Zero-point motion and the entropy of vibrations are left out."]}, "run_times": {"this_property": ["Choice of a supercell: 2 s on 16 vCPUs (AMD EPYC).", "r²SCAN single point (15 atoms, 512 k-points): 61 s on 16 vCPUs (AMD EPYC).", "r²SCAN single point, 10 runs: from 23 s (15 atoms, 512 k-points) to 13 min (60 atoms, 128 k-points, spin-polarised) on 16 vCPUs (AMD EPYC), summing to 43 min.", "r²SCAN relaxation in a fixed cell, 16 runs (60 atoms, 18 k-points): from 77 s (4 steps) to 5.8 min (spin-polarised, 6 steps) on 16 vCPUs (AMD EPYC), summing to 48 min.", "Together these used 25 vCPU-hours.", "Its runs, timed or not, include those on the perfect crystal, but not any shared ones behind its elements' energies and its competing phases."]}}